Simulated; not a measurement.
{"formula": "C9H9BrN2O4", "space_group": "P-1", "property": "orbital make-up of the electronic states", "method": {"name": "r²SCAN+rVV10, with Löwdin's projections of the states", "program": "our DFT code", "known_error": "In our tests on 61 crystals, our DFT code and VASP agreed within 0.05 eV on a centre and 1 point on a share nine times in ten, but another choice of orbitals often changes a share by 10 to 60% of itself, and typically moves a centre by 0.1 eV, or by 0.3 for an early metal's d and 0.7 for a metal's p."}, "notes": ["Our DFT code projects the states on free atoms' orbitals, made orthogonal by Löwdin's method, and our own script averages over energy, so counts and shares are approximate.", "A shell's centre is the mean energy of the middle 80% of its filled states, over all its element's atoms, and its marks are the means around their 10% and 90% points. Its count includes its share of the bonds, so a formally empty shell has one too.", "Energies are from the valence-band top, and states are counted down to −12 eV. A shell may have gaps between its marks, so its centre is a mean and needn't be a level. Weight in a distant band can pull a mark far out, and the centre too.", "The shares of the highest filled and the lowest empty state are means over any states that are degenerate with them. Those within 0.3 eV can differ, since a flatter band nearby can outweigh that state.", "The rest of the states lies in shells that aren't named, such as most elements' outer s, or in no orbital, as between the atoms.", "These states are calculated without spin–orbit coupling, which would split Br 4p.", "The remaining notes are on the crystal's structure and ground state.", "In a crystal of molecules, the gap in r²SCAN+rVV10 was typically 35 to 45% narrower than by G₀W₀ in our tests."], "caution": "Some of these results are doubtful; see the notes after them.", "structure": {"cell": {"a": 5.613, "b": 9.448, "c": 10.088, "alpha": 82.72, "beta": 75.85, "gamma": 86.72}, "sites": [["C", "2i", 0.0614, 0.0823, 0.1224], ["C", "2i", 0.0897, 0.4072, 0.2924], ["C", "2i", 0.1165, 0.293, 0.5341], ["C", "2i", 0.1421, 0.716, 0.3852], ["C", "2i", 0.1654, 0.2798, 0.9443], ["C", "2i", 0.1792, 0.8603, 0.8424], ["C", "2i", 0.212, 0.3431, 0.4023], ["C", "2i", 0.2315, 0.1519, 0.0173], ["C", "2i", 0.2411, 0.7358, 0.9127], ["H", "2i", 0.1095, 0.9827, 0.1773], ["H", "2i", 0.1243, 0.579, 0.075], ["H", "2i", 0.2449, 0.2541, 0.5959], ["H", "2i", 0.2512, 0.6276, 0.5461], ["H", "2i", 0.267, 0.4382, 0.7847], ["H", "2i", 0.4107, 0.3405, 0.3675], ["H", "2i", 0.4186, 0.1114, 0.9864], ["H", "2i", 0.4211, 0.6831, 0.8903], ["H", "2i", 0.4948, 0.3082, 0.8082], ["O", "2i", 0.1442, 0.5773, 0.6807], ["O", "2i", 0.1847, 0.7652, 0.2628], ["O", "2i", 0.2274, 0.4457, 0.1772], ["O", "2i", 0.3219, 0.67, 0.4423], ["N", "2i", 0.0696, 0.6696, 0.0168], ["N", "2i", 0.323, 0.3513, 0.8421], ["Br", "2i", 0.414, 0.9577, 0.6978]], "relaxed_in": "r²SCAN+rVV10", "starting_structure": "a measured one from the Crystallography Open Database"}, "values": {"filled_shells": {"C 2p": {"electrons_per_atom": 2.5, "centre_eV": -5.55, "lower_mark_eV": -10.0, "upper_mark_eV": -1.6}, "H 1s": {"electrons_per_atom": 0.6, "centre_eV": -6.86, "lower_mark_eV": -10.5, "upper_mark_eV": -4.0}, "O 2p": {"electrons_per_atom": 4.7, "centre_eV": -3.68, "lower_mark_eV": -8.3, "upper_mark_eV": -1.2}, "N 2p": {"electrons_per_atom": 3.8, "centre_eV": -6.0, "lower_mark_eV": -10.2, "upper_mark_eV": -1.0}, "Br 4p": {"electrons_per_atom": 5.0, "centre_eV": -2.62, "lower_mark_eV": -5.5, "upper_mark_eV": -1.1}}, "shares_within_0.3_eV_of_the_valence_band_top_percent": {"C 2p": 44, "N 2p": 37, "Br 4p": 15, "O 2p": 3, "the rest": 1}, "shares_within_0.3_eV_of_the_conduction_band_bottom_percent": {"C 2p": 68, "O 2p": 27, "N 2p": 1, "the rest": 3}, "shares_of_the_highest_filled_state_percent": {"C 2p": 47, "N 2p": 37, "Br 4p": 13, "O 2p": 2, "the rest": 1}, "shares_of_the_lowest_empty_state_percent": {"C 2p": 67, "O 2p": 25, "N 2p": 4, "H 1s": 1, "Br 4p": 1, "the rest": 3}}, "ground_state": {"method": "r²SCAN+rVV10", "program": "our DFT code", "energy_above_hull_meV_per_atom": 242, "magnetic_order": "none"}, "notes_on_the_results": {"notes": ["What a shell has below the lowest energy that is counted, as in the 2s bands of N, O and F, is left out, so its count can be short. That limit may run through a band here, so the marks and centres of H 1s and N 2p may depend on it."]}, "run_times": {"this_property": ["Our DFT code, r²SCAN+rVV10 single point with density of states (50 atoms, 45 k-points, 360-point k-mesh for the density of states): 95 s on 16 vCPUs (AMD EPYC)."]}}